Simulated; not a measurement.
{"formula": "Mg3Ir2Ga7", "space_group": "C2/c", "property": "Mössbauer parameters", "of": {"nucleus": "193Ir"}, "method": {"name": "r²SCAN", "program": "dft", "known_error": "These runs use's own PAW data, which differ from the ground state's."}, "notes": ["Spin–orbit coupling is left out, which can move the gradients at and beside Ir. In our tests it moved some heavy elements' by next to nothing, and Bi's in Bi₂Se₃ by over half."], "structure": {"cell": {"a": 9.2, "b": 9.512, "c": 9.592, "beta": 93.37}, "sites": [["Mg", "4e", 0, 0.1419, 0.25], ["Mg", "8f", 0.1888, 0.4463, 0.3052], ["Ir", "8f", 0.2453, 0.2757, 0.8503], ["Ga", "4e", 0, 0.7782, 0.25], ["Ga", "8f", 0.0576, 0.3716, 0.0165], ["Ga", "8f", 0.1233, 0.0589, 0.9738], ["Ga", "8f", 0.2233, 0.3361, 0.5951]], "relaxed_in": "r²SCAN", "starting_structure": "a guess, made by putting other elements into another crystal's structure, and relaxing or resizing it with learned potentials"}, "values": {"sites": {"Ir": {"isomer_shift_mm_per_s": -0.08, "quadrupole_splitting_mm_per_s": -0.78, "Vzz_1e21_V_per_m2": -4.75, "asymmetry": 0.64, "Vzz_axis": "at 57° to its shortest bond (to Ga)"}}}, "ground_state": {"method": "r²SCAN", "program": "dft", "energy_above_hull_meV_per_atom": 6, "magnetic_order": "none"}, "notes_on_the_results": {"notes": ["The parameters are for atoms at rest. Velocities are for the γ ray of 73 keV. The splitting has the sign of eQVzz, for the ground level's tabulated quadrupole moment Q of +751 mb (Stone, IAEA, INDC(NDS)-0833, 2021).", "By Löwdin's projections in the DFT code, Ir's d orbitals hold 8.28 electrons, and dxy + dx²−y² − (dxz + dyz)/2 − dz² is +0.11, with z along the axis of Vzz. These counts move charge from anions to cations, so they compare only between sites with like neighbours, and to about 0.03 electron. A positive imbalance makes Vzz more positive, but uneven p orbitals, which aren't counted, often outweigh it.", "The isomer shift is against Ir metal, from the density at the nucleus by a straight line that is fitted to the measured shifts of 7 sites. So few sites make the known error itself unsure, and five of them are complex ions, which we calculated in salts of our own choice."]}, "run_times": {"this_property": ["r²SCAN single point with electric field gradients (24 atoms, 500 k-points): 1.9 min on 16 vCPUs (Intel Xeon).", "r²SCAN single point with electric field gradients on a coarser k-mesh as a check (24 atoms, 216 k-points): 2.9 min on 4 vCPUs (Intel Xeon).", "r²SCAN single point (24 atoms, 216 k-points): 56 s on 16 vCPUs (Intel Xeon).", "Together these used 58 vCPU-minutes."]}}